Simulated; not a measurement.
{"formula": "YbAg3Al2", "space_group": "Cmmm", "property": "optical response and colour of a metal", "method": {"name": "r²SCAN", "program": "dft", "known_error": "In our tests on 21 metals, its reflectance near 633 nm missed the measured one by 4 percentage points in the median, but by 19 to 28 in copper, TiN and AuAl₂, and in an earlier test by 38 in VN."}, "notes": ["The spectrum is that of independent particles, without local fields or spin–orbit coupling. The free electrons' damping isn't calculated, but taken as 0.1 eV. The transitions between bands are smeared by 0.1 eV, and their lifetimes, which would smooth peaks and dips, are left out.", "A reflectance is a flat surface's at normal incidence, and the colour is that of its mirror reflection in daylight. They and ε are means over polarisations. The film is free-standing and has that mean ε, and the sunlight is AM1.5G. The sphere is far smaller than the wavelength, and a value for a range is a mean over photon energy. The dip is the lowest clear local minimum from 390 to 750 nm, and its place is only rough.", "r²SCAN puts the filled d bands of Ag too high, so any transitions from them begin too low, in a true metal by some tenths of an eV. Correlation, which makes the electrons of a narrow f band heavier, is left out, so the real plasma energies are probably lower. r²SCAN misplaces the f levels of Yb, so the transitions from or to them are unreliable.", "The lowest plasmon is taken as the first energy at which ε₁ rises through zero with an ε₂ under 2, or under 5 if that zero is sharp. The strongest peak of energy loss can lie far higher. Over 8 eV ε₁ often grazes zero, so the plasmon can be many eV wide, and another zero could have counted. Its energy hasn't been tested against measurement.", "The remaining notes are on the crystal's structure and ground state.", "r²SCAN binds trivalent Yb too weakly, by about 0.6 eV for each Yb atom beyond its usual error, and divalent YbCl₂ by 0.4, in our tests against measurement. It also puts Yb's filled 4f levels too high, which narrows the gap of a compound of divalent Yb or closes it."], "caution": "The crystal's structure or ground state is in some doubt; see the notes after the results.", "values": {"unscreened_plasma_energy_of_free_electrons_eV": 4.79, "least_unscreened_plasma_energy_over_polarisations_eV": 4.43, "polarisation_of_plasmon_and_onset": "along c", "lowest_plasmon_eV": 10.9, "interband_onset_eV": null, "reflectance_percent": {"450 nm": 50, "550 nm": 54, "633 nm": 57, "650 nm": 58}, "permittivity_at_633_nm": {"ε1": -5.0, "ε2": 11}, "dip_in_reflectance": {"wavelength_nm": 480, "reflectance_percent": 49}, "interband_ε2": {"0.5 eV": 136, "0.75 eV": 49, "1 eV": 32, "1.25 eV": 21, "1.5 eV": 12, "2 eV": 11, "3 eV": 11, "5 eV": 5.2}, "plasmonic_quality_−ε1/ε2_at_633_nm": 0.46, "colour_CIELAB": {"L*": 78, "a*": 1, "b*": 4, "C*": 4}, "sunlight_absorbed_by_an_opaque_piece_percent": 33, "daylight_through_a_10_nm_film_percent": 35, "width_of_hyperbolic_range_eV": 0.0, "absorption_of_a_small_sphere_in_water_um2_per_um3": {"400 to 700 nm": 23, "700 to 1350 nm": 5.0}, "mean_interband_ε2_from_800_to_2500_nm": 40}, "structure": {"cell": {"a": 5.353, "b": 9.573, "c": 4.499}, "sites": [["Yb", "2a", 0, 0, 0], ["Ag", "2c", 0.5, 0, 0.5], ["Ag", "4i", 0, 0.3216, 0], ["Al", "4f", 0.25, 0.25, 0.5]], "relaxed_in": "r²SCAN", "starting_structure": "a guess, made by putting other elements into another crystal's structure, and relaxing or resizing it with learned potentials"}, "ground_state": {"method": "r²SCAN", "program": "dft", "energy_above_hull_meV_per_atom": 0, "magnetic_order": "none"}, "notes_on_the_results": {"notes": ["The free electrons' plasma energy is 4.79 eV (4.9 along a, 4.4 along b and 5.0 along c). The plasmon is given for light polarised along c, where the crystal conducts best. With the transitions between bands, the lowest plasmon lies at 10.90 eV, where that polarisation's ε₁ rises through zero and ε₂, with the free electrons' part, is 1.3.", "For light polarised along c, the ε₂ of the transitions between bands is already over 1 at 0.3 eV, the lowest energy that is looked at, so no onset is given. A clear window, in which it stays under 1 just above the plasmon, is looked for only where the plasmon lies under 5 eV.", "At 633 nm, by axis, ε is −10 + 9.4i along a, −4.5 + 10i along b and −0.54 + 13i along c. Depending on the polarisation, it reflects 69% along a, 54% along b and 47% along c, a contrast of 21 points by the unrounded values.", "The absorption of a small sphere of it in water has no strong, clear peak between 0.5 and 5 eV, but rises to 97 μm² per μm³ by 5 eV. The sphere's plasmon needs ε₁ near −3.5 and a small ε₂.", "The remaining notes are on the crystal's structure and ground state.", "Spin–orbit coupling takes the ground state's density of states at the Fermi level from 0.57 to 1.41 per eV per atom. So large a change may come from a sharp peak, and is then unreliable."]}, "run_times": {"this_property": ["r²SCAN single point with independent-particle optics (6 atoms, 504 k-points, 252-point k-mesh for the optics, 84 bands, k·p interpolation between the k-points): 2.0 min on 4 vCPUs (Intel Xeon)."]}}